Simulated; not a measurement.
{"formula": "Ba2SnBiAs", "space_group": "P2_1/m", "property": "band gap", "method": {"name": "HSE06, without phonons or spin–orbit coupling, but for the values that name the coupling", "program": "dft", "known_error": "In our tests HSE06 closed several narrow gaps, of up to 0.3 eV, and an optical one of 0.75 eV. A zero can also be false where the real crystal has a lower symmetry."}, "caution": "The crystal's structure or ground state is in some doubt; see the notes after the results.", "structure": {"cell": {"a": 7.951, "b": 4.71, "c": 11.058, "beta": 108.49}, "sites": [["Ba", "2e", 0.2306, 0.25, 0.3913], ["Ba", "2e", 0.2279, 0.25, 0.9854], ["Sn", "2e", 0.4975, 0.25, 0.7979], ["Bi", "2e", 0.7038, 0.25, 0.3453], ["As", "2e", 0.8333, 0.25, 0.8153]], "relaxed_in": "r²SCAN+rVV10", "starting_structure": "a calculated one from the Alexandria database"}, "values": {"band_gap_eV": 0.0, "band_gap_with_spin_orbit_eV": 0.0}, "ground_state": {"method": "r²SCAN+rVV10", "program": "dft", "energy_above_hull_meV_per_atom": 51, "band_gap_eV": 0.0, "band_gap_with_spin_orbit_eV": 0.0, "magnetic_order": "none"}, "notes_on_the_results": {"notes": ["The valence and conduction bands overlap, by at least 0.07 eV.", "When HSE06 is made self-consistent with spin–orbit coupling, any gap is still under 0.05 eV.", "The remaining notes are on the crystal's structure and ground state.", "The ground state's bands, in r²SCAN+rVV10, touch or overlap only slightly, and that functional can close a real gap."]}, "run_times": {"this_property": ["HSE06 single point with band energies (10 atoms, 50 k-points, bands at 5 k-points): 33 s on 32 vCPUs (AMD EPYC).", "HSE06+SOC single point with band energies (10 atoms, 50 k-points, bands at 3 k-points): 51 min on 32 vCPUs (AMD EPYC).", "Together these used 28 vCPU-hours."]}}